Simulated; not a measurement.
{"material": "CoAl(110) on ZrSi(111) (FeB structure)", "family": "metal films on silicides and a germanide", "design": {"metal": "CoAl(110)", "substrate": "ZrSi(111)"}, "interface": "CoAl(110) on ZrSi(111) (FeB structure)", "metal_structure": "caesium chloride", "model": "A clean film on a clean face, at 0 K. It is strained to a common cell with at least six of its atoms to a layer, and never to a smaller one or a multiple of that, even where the two lattices match, so it usually meets the face at many different sites. The work of adhesion is the work to part them, or twice the metal's surface energy if that is less. The contact angle follows from it by the Young–Dupré equation.", "method": "r²SCAN+rVV10 with PAW at 450 eV, in the DFT code. The learned potential PET-MAD searched for the face's reconstruction and the film's placing, and DFT relaxed the lowest that it found, with the ceramic's lower half held and the film's outer layers rigid. There is no dipole correction. Each material's crystal and surface energy, and an insulator's band edges, were calculated once beforehand, and aren't among this design's timed runs.", "check_against_measurements": {"summary": "No measurement of wetting was found for these crystals, so the values are unchecked. On insulating oxides and halides, the same method's changes were 0.73 J/m² off, against 0.84 for predicting none.", "properties": {}}, "warnings": ["The film is perfectly ordered, and none of its elements is let gather at a face. Its contact angle is only formal."], "work_of_adhesion_J_per_m2": 3.15, "work_to_part_J_per_m2": 3.15, "work_to_part_before_sides_relax_J_per_m2": 3.75, "work_to_part_by_PET_MAD_J_per_m2": 2.73, "given_back_as_sides_relax_J_per_m2": {"film": 0.25, "ceramic": 0.36}, "contact_angle_degrees": 80, "metal_surface_energy_J_per_m2": 2.67, "ceramic_surface_energy_mean_of_both_faces_J_per_m2": 2.1, "first_layer_above_highest_ceramic_atom_angstrom": 1.51, "first_layer_to_nearest_ceramic_atom": {"Al–Si": {"least_angstrom": 2.42, "mean_angstrom": 2.73, "film_atoms": 9, "film_atoms_near_the_least": 6, "near_means_within_angstrom": 0.35}, "Al–Zr": {"least_angstrom": 2.86, "mean_angstrom": 3.0, "film_atoms": 9, "film_atoms_near_the_least": 8, "near_means_within_angstrom": 0.35}, "Co–Si": {"least_angstrom": 2.18, "mean_angstrom": 2.68, "film_atoms": 9, "film_atoms_near_the_least": 6, "near_means_within_angstrom": 0.35}, "Co–Zr": {"least_angstrom": 2.41, "mean_angstrom": 3.01, "film_atoms": 9, "film_atoms_near_the_least": 3, "near_means_within_angstrom": 0.35}}, "in_the_top_angstrom_of_a_cell_of_the_bare_face": "2 Si and 1 Zr", "area_angstrom2": 99.6, "film_principal_strains": [0.0446, -0.0563], "angle_as_laid_between_film_shortest_in_plane_bond_and_face_shortest_repeat_degrees": 10.0, "k_mesh": [3, 2, 1], "crystals": ["ZrSi is indexed in Pnma, with a = 6.993 Å, b = 3.785 Å, c = 5.306 Å, as DFT relaxed it. It started from the Materials Project's entry mp-893, which PET-MAD relaxed first.", "CoAl is indexed in Pm-3m, with a = 2.818 Å, as DFT relaxed it. It started from the Materials Project's entry mp-284, which PET-MAD relaxed first."], "structure_relaxed_by_PET_MAD": {"cell_angstrom": [[-6.15, -6.264, 0.0], [9.754, -6.264, 0.0], [0.0, 0.0, 26.399]], "elements": ["Si", "Si", "Zr", "Zr", "Si", "Si", "Zr", "Zr", "Zr", "Zr", "Si", "Si", "Zr", "Zr", "Si", "Si", "Si", "Si", "Zr", "Zr", "Si", "Si", "Zr", "Zr", "Zr", "Zr", "Si", "Si", "Zr", "Zr", "Si", "Si", "Si", "Si", "Zr", "Zr", "Si", "Si", "Zr", "Zr", "Zr", "Zr", "Si", "Si", "Zr", "Zr", "Si", "Si", "Al", "Al", "Al", "Al", "Al", "Al", "Al", "Al", "Al", "Co", "Co", "Co", "Co", "Co", "Co", "Co", "Co", "Co", "Al", "Al", "Al", "Al", "Al", "Al", "Al", "Al", "Al", "Co", "Co", "Co", "Co", "Co", "Co", "Co", "Co", "Co", "Al", "Al", "Al", "Al", "Al", "Al", "Al", "Al", "Al", "Co", "Co", "Co", "Co", "Co", "Co", "Co", "Co", "Co", "Al", "Al", "Al", "Al", "Al", "Al", "Al", "Al", "Al", "Co", "Co", "Co", "Co", "Co", "Co", "Co", "Co", "Co"], "positions_angstrom": [[8.103, -6.78, 5.5], [0.151, -6.78, 5.5], [5.53, -6.273, 6.171], [-2.422, -6.273, 6.171], [-4.617, -4.731, 6.109], [3.336, -4.731, 6.109], [-2.462, -2.905, 6.548], [-0.66, -9.169, 6.548], [0.643, -4.364, 6.793], [2.445, -10.628, 6.793], [4.614, -8.758, 6.846], [2.812, -2.494, 6.846], [2.385, -7.138, 7.169], [0.583, -0.874, 7.169], [7.74, -6.841, 7.834], [-0.212, -6.841, 7.834], [-1.596, -4.846, 8.235], [6.356, -4.846, 8.235], [-4.246, -4.543, 8.864], [3.706, -4.543, 8.864], [3.265, -9.238, 8.987], [1.463, -2.975, 8.987], [5.52, -7.413, 9.283], [-2.432, -7.413, 9.283], [-1.142, -2.51, 9.544], [0.642, -8.78, 9.623], [2.906, -6.997, 9.941], [1.089, -0.72, 9.866], [0.675, -5.426, 10.003], [2.463, -11.664, 10.018], [-1.998, -5.089, 10.572], [5.94, -5.078, 10.609], [6.381, -9.356, 10.972], [4.54, -3.148, 11.142], [3.794, -9.042, 11.854], [1.9, -2.889, 11.576], [-0.225, -1.162, 11.867], [1.627, -7.453, 12.058], [-4.187, -5.601, 12.169], [3.826, -5.683, 12.294], [6.855, -7.022, 12.345], [-1.046, -6.991, 12.271], [1.096, -5.217, 12.775], [2.877, -11.498, 12.784], [-1.056, -3.636, 12.56], [0.636, -9.918, 12.748], [6.157, -9.435, 13.279], [2.912, -1.515, 13.393], [-5.893, -13.52, 14.9], [-8.471, -10.785, 14.973], [-1.268, -14.077, 14.729], [-3.764, -11.346, 14.918], [-6.374, -8.56, 14.94], [0.811, -12.061, 14.951], [-1.753, -9.337, 14.746], [-4.406, -6.467, 15.053], [-3.356, -16.198, 14.869], [-3.574, -13.81, 14.741], [-6.144, -11.081, 14.825], [-8.69, -8.298, 14.924], [-1.456, -11.695, 14.848], [-4.09, -8.953, 15.029], [-6.66, -6.118, 14.897], [0.498, -9.644, 15.156], [-8.204, -13.152, 15.006], [-10.826, -10.348, 14.961], [-4.567, -14.82, 16.934], [-7.148, -12.083, 16.924], [-9.744, -9.295, 16.908], [-2.538, -12.789, 16.846], [-5.141, -10.032, 16.916], [-7.688, -7.206, 16.91], [-0.534, -10.724, 16.957], [-3.065, -7.923, 16.954], [-5.664, -5.116, 16.94], [-4.843, -12.434, 16.899], [-7.433, -9.656, 16.938], [-0.241, -13.149, 16.917], [-2.816, -10.345, 16.924], [-5.391, -7.575, 16.956], [1.802, -11.029, 16.949], [-0.766, -8.253, 16.952], [-9.48, -11.733, 16.962], [-2.281, -15.204, 16.891], [-5.886, -13.479, 18.906], [-8.454, -10.695, 18.906], [-1.268, -14.175, 18.906], [-3.836, -11.391, 18.906], [-6.404, -8.607, 18.906], [0.782, -12.087, 18.906], [-1.786, -9.303, 18.906], [-4.354, -6.519, 18.906], [-3.318, -16.263, 18.906], [-3.577, -13.827, 18.906], [-6.145, -11.043, 18.906], [-8.713, -8.259, 18.906], [-1.527, -11.739, 18.906], [-4.095, -8.955, 18.906], [-6.663, -6.171, 18.906], [0.523, -9.651, 18.906], [-8.195, -13.131, 18.906], [-10.763, -10.347, 18.906], [-4.602, -14.871, 20.899], [-7.17, -12.087, 20.899], [-9.738, -9.303, 20.899], [-2.552, -12.783, 20.899], [-5.12, -9.999, 20.899], [-7.688, -7.215, 20.899], [-0.502, -10.695, 20.899], [-3.07, -7.911, 20.899], [-5.638, -5.127, 20.899], [-4.861, -12.435, 20.899], [-7.429, -9.651, 20.899], [-0.243, -13.131, 20.899], [-2.811, -10.347, 20.899], [-5.379, -7.563, 20.899], [1.807, -11.043, 20.899], [-0.761, -8.259, 20.899], [-9.479, -11.739, 20.899], [-2.293, -15.219, 20.899]]}, "structure_relaxed_by_DFT": {"cell_angstrom": [[-6.15, -6.264, 0.0], [9.754, -6.264, 0.0], [0.0, 0.0, 26.399]], "elements": ["Si", "Si", "Zr", "Zr", "Si", "Si", "Zr", "Zr", "Zr", "Zr", "Si", "Si", "Zr", "Zr", "Si", "Si", "Si", "Si", "Zr", "Zr", "Si", "Si", "Zr", "Zr", "Zr", "Zr", "Si", "Si", "Zr", "Zr", "Si", "Si", "Si", "Si", "Zr", "Zr", "Si", "Si", "Zr", "Zr", "Zr", "Zr", "Si", "Si", "Zr", "Zr", "Si", "Si", "Al", "Al", "Al", "Al", "Al", "Al", "Al", "Al", "Al", "Co", "Co", "Co", "Co", "Co", "Co", "Co", "Co", "Co", "Al", "Al", "Al", "Al", "Al", "Al", "Al", "Al", "Al", "Co", "Co", "Co", "Co", "Co", "Co", "Co", "Co", "Co", "Al", "Al", "Al", "Al", "Al", "Al", "Al", "Al", "Al", "Co", "Co", "Co", "Co", "Co", "Co", "Co", "Co", "Co", "Al", "Al", "Al", "Al", "Al", "Al", "Al", "Al", "Al", "Co", "Co", "Co", "Co", "Co", "Co", "Co", "Co", "Co"], "positions_angstrom": [[8.103, -6.78, 5.5], [0.151, -6.78, 5.5], [5.53, -6.273, 6.171], [-2.422, -6.273, 6.171], [-4.617, -4.731, 6.109], [3.336, -4.731, 6.109], [-2.462, -2.905, 6.548], [-0.66, -9.169, 6.548], [0.643, -4.364, 6.793], [2.445, -10.628, 6.793], [4.614, -8.758, 6.846], [2.812, -2.494, 6.846], [2.385, -7.138, 7.169], [0.583, -0.874, 7.169], [7.74, -6.841, 7.834], [-0.212, -6.841, 7.834], [-1.596, -4.846, 8.235], [6.356, -4.846, 8.235], [-4.246, -4.543, 8.864], [3.706, -4.543, 8.864], [3.265, -9.238, 8.987], [1.463, -2.975, 8.987], [5.52, -7.413, 9.283], [-2.432, -7.413, 9.283], [-1.141, -2.51, 9.539], [0.651, -8.779, 9.615], [2.915, -6.995, 9.948], [1.09, -0.715, 9.862], [0.679, -5.432, 9.998], [2.465, -11.662, 10.007], [-1.992, -5.092, 10.564], [5.94, -5.075, 10.612], [6.379, -9.344, 10.972], [4.537, -3.157, 11.153], [3.797, -9.043, 11.85], [1.886, -2.877, 11.573], [-0.23, -1.17, 11.88], [1.628, -7.467, 12.104], [-4.178, -5.607, 12.147], [3.825, -5.688, 12.29], [6.851, -7.019, 12.361], [-1.052, -6.994, 12.273], [1.095, -5.214, 12.767], [2.905, -11.489, 12.776], [-1.065, -3.653, 12.559], [0.641, -9.939, 12.758], [6.143, -9.432, 13.273], [2.9, -1.526, 13.388], [-5.911, -13.526, 14.9], [-8.488, -10.764, 14.976], [-1.288, -14.088, 14.724], [-3.773, -11.326, 14.909], [-6.39, -8.554, 14.928], [0.794, -12.057, 14.952], [-1.777, -9.344, 14.781], [-4.42, -6.472, 15.047], [-3.376, -16.178, 14.861], [-3.602, -13.777, 14.598], [-6.154, -11.077, 14.802], [-8.709, -8.292, 14.924], [-1.47, -11.704, 14.829], [-4.105, -8.944, 15.022], [-6.677, -6.114, 14.869], [0.48, -9.643, 15.144], [-8.217, -13.135, 14.975], [-10.854, -10.362, 14.932], [-4.579, -14.813, 16.912], [-7.16, -12.083, 16.912], [-9.761, -9.298, 16.895], [-2.552, -12.79, 16.823], [-5.151, -10.028, 16.904], [-7.7, -7.2, 16.901], [-0.546, -10.729, 16.946], [-3.077, -7.918, 16.942], [-5.68, -5.113, 16.925], [-4.852, -12.434, 16.872], [-7.444, -9.654, 16.923], [-0.257, -13.154, 16.9], [-2.824, -10.349, 16.915], [-5.406, -7.571, 16.945], [1.79, -11.017, 16.938], [-0.779, -8.251, 16.942], [-9.494, -11.732, 16.949], [-2.298, -15.198, 16.871], [-5.897, -13.477, 18.9], [-8.465, -10.693, 18.9], [-1.279, -14.173, 18.9], [-3.847, -11.389, 18.9], [-6.415, -8.605, 18.9], [0.771, -12.085, 18.9], [-1.797, -9.301, 18.9], [-4.365, -6.517, 18.9], [-3.329, -16.261, 18.9], [-3.588, -13.825, 18.9], [-6.156, -11.041, 18.9], [-8.724, -8.257, 18.9], [-1.538, -11.737, 18.9], [-4.106, -8.953, 18.9], [-6.674, -6.169, 18.9], [0.512, -9.649, 18.9], [-8.206, -13.129, 18.9], [-10.774, -10.345, 18.9], [-4.613, -14.869, 20.893], [-7.181, -12.085, 20.893], [-9.749, -9.301, 20.893], [-2.563, -12.781, 20.893], [-5.131, -9.997, 20.893], [-7.699, -7.213, 20.893], [-0.513, -10.693, 20.893], [-3.081, -7.909, 20.893], [-5.649, -5.125, 20.893], [-4.872, -12.433, 20.893], [-7.44, -9.649, 20.893], [-0.254, -13.129, 20.893], [-2.822, -10.345, 20.893], [-5.39, -7.561, 20.893], [1.796, -11.041, 20.893], [-0.772, -8.257, 20.893], [-9.49, -11.737, 20.893], [-2.304, -15.217, 20.893]]}, "notes_on_the_results": {"warnings": ["Relaxed from where they part, the two sides would give 3.38 J/m². The work to part is less, since a side lies lower when it's relaxed as it was first made."]}, "run_times": ["search of a film's placings with PET-MAD (120 atoms): 121 s on 16 vCPUs (AMD EPYC).", "r²SCAN+rVV10 relaxation of a slab, 5 runs (48 to 120 atoms): 77 to 301 s each on 16 vCPUs (Intel Xeon)."]}